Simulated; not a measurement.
{"material": "amorphous SiO₂/largely crystalline HfO₂ with an oxide layer of 75% Lu and 25% Be", "family": "dipole layers between amorphous silica and largely crystalline hafnia", "design": {"dopant": "Lu", "codopant": "Be", "share": 25}, "added_cations_1e14_per_cm2": {"Be": 1.81, "Lu": 5.44}, "method": "Learned potentials made this structure. NEP89 quenched the two films, and PET-MAD relaxed them, and then, with every mass set to 25 u, melted the middle of the stack at 5000 K, held it at 3200 K for 4.5 ps, cooled it to 1400 K in 9 ps and then to 100 K, and relaxed it. r²SCAN at 500 eV (PAW, Γ point, dipole correction) then relaxed it for up to 12 steps, towards 0.12 eV/Å. Atoms tagged 0 stayed where the potentials put them, and those tagged 2 moved as one body. The undoped stacks' and crystalline oxides' values were calculated beforehand in the DFT code, with the same PAW files. A threshold shift is the vacuum step of a blank, which is the same stack with a layer of HfO₂, less this stack's.", "check_against_measurements": "This method missed its check: for six elements, differences between mean shifts were 0.32 V off, where 0.25 was allowed and predicting no change gives 0.44. That supports a large change's direction, and not its size. The other quantities are unchecked. No measured shift was compared for Be. No measured shift was compared for Lu.", "limits": "There is no silicon channel, gate metal or fixed charge, and the layer was put at the interface by hand. The potentials have no explicit long-range electrostatics. PET-MAD's energies favour large dipoles more than r²SCAN's do, so it probably exaggerates differences between layers. The slab's free faces can set its gap. The melt's height is fixed by an assumed volume for each oxide, which the added thickness mostly repeats.", "note": "This is one small glass. Its step scatters from glass to glass by 0.6 to 1.2 V, depending on the layer, so only the mean of many is a prediction. A state's shares are as the DFT code divides it among the atoms, and another division would give other shares.", "zero_of_the_shifts": "The blank only adds HfO₂ to HfO₂, which should shift nothing, yet its vacuum step lies 0.26 ± 0.05 V from that of the stack with no layer, for an unknown cause. So the zero of these shifts is unsure by about that much, and those from the blank were mostly more negative than the measured ones. This layer's mean shift is negative from the blank and positive from the stack with no layer, so the calculation doesn't show which way it moves a threshold.", "threshold_shift_of_all_cells_V": {"mean": -0.246, "standard_error": 0.077, "cells": 128, "mean_from_the_stack_with_no_layer": 0.019}, "r2SCAN": {"vacuum_step_hafnia_less_silica_eV": -2.121, "slab_gap_eV": 4.049, "highest_filled_state_shares": {"O": 0.93, "Si": 0.02, "Hf": 0.01, "Lu": 0.04, "Be": 0.0}, "lowest_empty_state_shares": {"O": 0.4, "Si": 0.0, "Hf": 0.59, "Lu": 0.01, "Be": 0.0}, "threshold_shift_V": 0.177, "largest_force_left_eV_per_angstrom": 0.084, "dopants": {"Be": {"effective_coordination_number": 3.38, "oxygen_bond_angstrom": 1.604, "share_of_its_oxygens_on_Si": 0.43, "share_of_its_oxygens_on_Hf": 0.57}, "Lu": {"effective_coordination_number": 5.79, "oxygen_bond_angstrom": 2.252, "share_of_its_oxygens_on_Si": 0.39, "share_of_its_oxygens_on_Hf": 0.71}}, "Si_O_Si_bridges": 40, "oxygens_on_one_Si": 16, "O_O_bonds": 0}, "structure_from_the_learned_potentials": {"cell_angstrom": [10.5, 10.5, 29.0], "elements": "O O O O O Si Si O Si Si Si Si O O O O O O Si O O O Si O Si Si O Si Si O O O O O O Si O O O O Si O O O O Si Si Si O O O Si Si Si O O O O O O O Si O O O Si O O Si Si O O Hf Hf O Hf Hf O Hf O O O O O Hf O O O O Hf O O Hf Hf Hf Hf Hf O Hf O O Hf Hf O O O O O O O O Hf O O Hf O Hf O O O O O Hf O O Hf O O O O O Hf O O O O Hf O Hf O O O Hf O Lu O O Lu O O O O Be O Be Lu O Lu Lu Lu O O O", "tags": "1110001010101101001111000100110001011100111010110101001111011100011100002121211222111211111221211111222121112222222222212111111221222111211212221111111111111111111", "positions_angstrom": [[7.507, 0.831, 9.831], [1.168, 7.973, 9.605], [0.03, 8.227, 12.494], [3.056, 2.138, 5.37], [9.836, 2.84, 7.663], [6.588, 8.017, 8.62], [9.297, 8.184, 11.432], [6.633, 6.939, 7.415], [2.733, 8.241, 9.375], [5.746, 5.693, 6.927], [6.4, 5.286, 14.765], [9.728, 3.36, 6.108], [9.227, 9.582, 10.616], [4.458, 1.663, 13.575], [7.892, 8.933, 8.465], [2.744, 1.058, 11.434], [4.562, 0.267, 6.537], [6.863, 2.815, 7.603], [6.597, 7.0, 11.624], [2.09, 4.541, 13.324], [9.265, 1.462, 19.706], [6.406, 7.409, 10.074], [1.737, 2.535, 6.204], [1.404, 1.349, 7.28], [3.181, 6.99, 6.783], [0.482, 6.535, 9.921], [0.522, 5.616, 8.612], [4.098, 9.515, 7.404], [0.785, 3.082, 16.209], [4.025, 9.775, 12.942], [2.936, 9.624, 8.556], [5.341, 8.984, 8.293], [10.031, 4.957, 6.234], [0.211, 1.31, 12.341], [1.696, 6.51, 6.382], [1.257, 1.716, 11.195], [3.453, 8.293, 10.805], [2.678, 7.591, 13.274], [3.284, 7.019, 8.418], [5.412, 4.876, 8.289], [4.077, 0.786, 12.289], [0.642, 1.374, 9.737], [6.761, 5.433, 11.727], [1.871, 3.975, 6.972], [7.442, 4.24, 13.94], [6.883, 3.196, 6.008], [1.084, 8.014, 13.719], [1.089, 4.514, 12.101], [3.531, 8.483, 6.281], [10.017, 4.368, 12.629], [0.426, 2.668, 5.248], [3.879, 8.275, 12.349], [5.512, 3.273, 8.403], [0.095, 1.511, 8.235], [9.489, 6.942, 10.39], [7.902, 7.845, 12.196], [1.232, 5.848, 11.167], [0.698, 6.715, 14.598], [6.562, 4.777, 5.879], [5.47, 0.74, 11.419], [9.442, 1.039, 16.589], [8.527, 10.187, 9.27], [9.449, 0.382, 8.138], [4.343, 6.039, 6.203], [8.344, 2.953, 5.4], [6.544, 1.75, 10.744], [5.627, 2.79, 9.912], [5.312, 7.574, 12.448], [0.892, 5.282, 7.074], [4.426, 1.811, 6.161], [4.299, 2.592, 7.584], [5.72, 2.302, 5.313], [7.336, 1.697, 23.322], [0.383, 2.622, 19.679], [2.084, 0.554, 23.741], [2.203, 5.267, 18.104], [3.836, 1.704, 23.322], [5.621, 9.309, 20.107], [8.926, 10.493, 18.302], [2.081, 5.808, 23.75], [0.333, 2.957, 21.743], [9.084, 8.247, 23.691], [9.295, 8.943, 16.452], [1.158, 9.357, 14.589], [3.827, 8.27, 19.619], [5.588, 0.554, 23.745], [3.566, 9.765, 18.236], [0.676, 9.919, 18.109], [1.795, 4.382, 16.157], [7.235, 2.621, 19.686], [9.024, 9.295, 19.987], [0.331, 5.483, 21.935], [3.831, 6.958, 23.319], [0.495, 10.395, 16.148], [9.084, 9.615, 22.213], [7.535, 8.128, 16.254], [9.024, 5.308, 18.352], [5.571, 4.088, 20.09], [5.86, 0.712, 14.682], [3.87, 3.869, 18.141], [9.081, 5.806, 23.752], [0.333, 1.7, 23.322], [5.585, 9.618, 22.216], [3.763, 6.094, 17.058], [5.583, 5.81, 23.749], [2.006, 4.082, 19.994], [7.23, 9.243, 18.065], [7.42, 1.352, 18.079], [7.336, 0.232, 21.924], [5.583, 2.996, 23.696], [9.084, 2.992, 23.705], [2.083, 9.621, 22.213], [2.08, 8.249, 23.685], [0.333, 8.209, 21.732], [7.334, 6.954, 23.322], [0.333, 0.236, 21.927], [9.083, 4.364, 22.23], [7.343, 2.955, 21.743], [5.58, 8.25, 23.691], [2.126, 1.468, 19.37], [3.834, 8.21, 21.733], [0.261, 3.331, 17.797], [3.778, 2.705, 19.711], [0.344, 6.155, 18.083], [1.493, 1.628, 16.089], [7.219, 7.893, 19.616], [7.337, 6.676, 17.738], [7.338, 8.204, 21.735], [3.832, 5.482, 21.936], [2.071, 9.363, 20.167], [3.837, 0.236, 21.929], [5.584, 4.37, 22.227], [2.085, 2.995, 23.697], [8.906, 6.776, 19.768], [6.142, 9.441, 15.651], [5.395, 1.561, 19.564], [0.332, 6.956, 23.319], [9.211, 4.03, 20.027], [5.461, 5.198, 18.041], [9.082, 0.549, 23.743], [2.414, 6.865, 19.363], [7.335, 5.482, 21.935], [2.081, 4.368, 22.226], [3.835, 2.957, 21.74], [2.973, 5.66, 14.768], [8.889, 4.799, 16.431], [7.29, 3.975, 18.269], [7.776, 2.798, 16.313], [5.378, 6.852, 19.32], [1.455, 3.312, 11.096], [5.574, 1.607, 16.322], [6.154, 4.548, 16.193], [2.137, 10.368, 18.914], [10.106, 3.176, 15.051], [7.076, 4.144, 12.368], [9.507, 5.377, 14.544], [7.396, 2.68, 11.798], [0.365, 7.898, 19.544], [9.191, 2.377, 13.181], [5.532, 0.145, 17.937], [7.445, 6.599, 14.883], [4.963, 5.554, 14.169], [7.631, 1.493, 14.452]]}, "structure_after_r2SCAN": {"cell_angstrom": [10.5, 10.5, 29.0], "elements": "O O O O O Si Si O Si Si Si Si O O O O O O Si O O O Si O Si Si O Si Si O O O O O O Si O O O O Si O O O O Si Si Si O O O Si Si Si O O O O O O O Si O O O Si O O Si Si O O Hf Hf O Hf Hf O Hf O O O O O Hf O O O O Hf O O Hf Hf Hf Hf Hf O Hf O O Hf Hf O O O O O O O O Hf O O Hf O Hf O O O O O Hf O O Hf O O O O O Hf O O O O Hf O Hf O O O Hf O Lu O O Lu O O O O Be O Be Lu O Lu Lu Lu O O O", "tags": "1110001010101101001111000100110001011100111010110101001111011100011100002121211222111211111221211111222121112222222222212111111221222111211212221111111111111111111", "positions_angstrom": [[7.501, 0.816, 9.835], [1.16, 7.954, 9.619], [-0.004, 8.208, 12.509], [3.056, 2.138, 5.37], [9.836, 2.84, 7.663], [6.588, 8.017, 8.62], [9.27, 8.172, 11.434], [6.633, 6.939, 7.415], [2.721, 8.239, 9.374], [5.746, 5.693, 6.927], [6.373, 5.186, 14.8], [9.728, 3.36, 6.108], [9.226, 9.573, 10.618], [4.433, 1.636, 13.572], [7.892, 8.933, 8.465], [2.716, 0.993, 11.442], [4.562, 0.267, 6.537], [6.863, 2.815, 7.603], [6.579, 6.976, 11.62], [2.099, 4.536, 13.324], [9.162, 1.262, 19.734], [6.401, 7.387, 10.066], [1.737, 2.535, 6.204], [1.404, 1.349, 7.28], [3.181, 6.99, 6.783], [0.461, 6.521, 9.93], [0.522, 5.616, 8.612], [4.098, 9.515, 7.404], [0.739, 2.94, 16.235], [4.066, 9.75, 12.962], [2.936, 9.624, 8.556], [5.341, 8.984, 8.293], [10.031, 4.957, 6.234], [0.182, 1.268, 12.334], [1.696, 6.51, 6.382], [1.24, 1.683, 11.203], [3.42, 8.312, 10.817], [2.641, 7.6, 13.293], [3.284, 7.019, 8.418], [5.412, 4.876, 8.289], [4.065, 0.763, 12.281], [0.631, 1.382, 9.738], [6.778, 5.415, 11.748], [1.871, 3.975, 6.972], [7.396, 4.152, 13.952], [6.883, 3.196, 6.008], [1.037, 7.971, 13.736], [1.068, 4.481, 12.126], [3.531, 8.483, 6.281], [10.013, 4.294, 12.693], [0.426, 2.668, 5.248], [3.855, 8.25, 12.356], [5.512, 3.273, 8.403], [0.095, 1.511, 8.235], [9.465, 6.933, 10.392], [7.862, 7.86, 12.191], [1.175, 5.814, 11.186], [0.664, 6.652, 14.598], [6.562, 4.777, 5.879], [5.446, 0.724, 11.397], [9.376, 0.951, 16.695], [8.529, 10.182, 9.269], [9.449, 0.382, 8.138], [4.343, 6.039, 6.203], [8.344, 2.953, 5.4], [6.53, 1.734, 10.736], [5.622, 2.785, 9.911], [5.271, 7.516, 12.433], [0.892, 5.282, 7.074], [4.426, 1.811, 6.161], [4.299, 2.592, 7.584], [5.72, 2.302, 5.313], [7.191, 1.45, 23.376], [0.263, 2.422, 19.726], [1.938, 0.307, 23.795], [2.032, 5.051, 18.155], [3.69, 1.457, 23.375], [5.477, 9.078, 20.169], [8.792, 10.302, 18.348], [1.935, 5.56, 23.803], [0.187, 2.71, 21.796], [8.938, 8.0, 23.744], [9.162, 8.863, 16.514], [1.069, 9.283, 14.657], [3.695, 8.061, 19.663], [5.442, 0.306, 23.798], [3.431, 9.564, 18.285], [0.567, 9.74, 18.164], [1.668, 4.296, 16.137], [7.074, 2.424, 19.721], [8.875, 9.099, 20.026], [0.185, 5.236, 21.988], [3.685, 6.71, 23.373], [0.42, 10.299, 16.231], [8.938, 9.368, 22.266], [7.433, 8.003, 16.304], [8.851, 5.134, 18.419], [5.427, 3.85, 20.151], [5.774, 0.574, 14.655], [3.722, 3.684, 18.191], [8.935, 5.558, 23.806], [0.187, 1.453, 23.376], [5.439, 9.371, 22.27], [3.632, 5.907, 17.096], [5.437, 5.562, 23.802], [1.873, 3.878, 20.066], [7.076, 9.06, 18.109], [7.288, 1.154, 18.124], [7.19, -0.015, 21.978], [5.437, 2.749, 23.75], [8.938, 2.745, 23.758], [1.937, 9.374, 22.266], [1.934, 8.001, 23.739], [0.187, 7.962, 21.786], [7.188, 6.707, 23.375], [0.187, -0.012, 21.98], [8.937, 4.117, 22.283], [7.197, 2.708, 21.797], [5.434, 8.003, 23.745], [1.993, 1.252, 19.454], [3.688, 7.962, 21.786], [0.316, 3.194, 17.856], [3.641, 2.5, 19.759], [0.181, 5.978, 18.15], [1.47, 1.494, 16.145], [7.079, 7.698, 19.66], [7.242, 6.513, 17.78], [7.192, 7.957, 21.788], [3.687, 5.235, 21.99], [1.938, 9.141, 20.222], [3.691, -0.012, 21.982], [5.438, 4.123, 22.28], [1.939, 2.748, 23.75], [8.753, 6.578, 19.855], [6.052, 9.297, 15.66], [5.235, 1.351, 19.55], [0.186, 6.709, 23.372], [9.068, 3.818, 20.065], [5.302, 5.014, 18.037], [8.936, 0.302, 23.796], [2.286, 6.651, 19.388], [7.19, 5.234, 21.989], [1.935, 4.121, 22.279], [3.689, 2.71, 21.793], [2.924, 5.621, 14.824], [8.82, 4.571, 16.507], [7.137, 3.784, 18.317], [7.689, 2.592, 16.354], [5.247, 6.643, 19.339], [1.46, 3.276, 11.136], [5.495, 1.447, 16.307], [6.077, 4.419, 16.208], [2.01, 10.163, 18.986], [10.066, 3.002, 15.078], [7.071, 4.11, 12.375], [9.512, 5.229, 14.65], [7.381, 2.65, 11.798], [0.231, 7.696, 19.589], [9.142, 2.291, 13.198], [5.389, -0.044, 17.892], [7.46, 6.464, 14.956], [4.947, 5.568, 14.234], [7.557, 1.34, 14.46]]}, "run_times": ["melt and quench of 2 cells with the learned potential PET-MAD, 64 runs (163 atoms): 2,660 to 5,688 s each on 4 vCPUs (AMD EPYC, Intel Xeon).", "r²SCAN relaxation, 128 runs (163 atoms): 134 to 571 s each on 16 vCPUs (AMD EPYC, Intel Xeon).", "HSE06 single point, 4 runs (163 atoms): 427 to 854 s each on 16 vCPUs (AMD EPYC, Intel Xeon)."]}